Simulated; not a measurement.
{"film": "amorphous In–Ga oxide (In:Ga = 2:1)", "defect": "one added H", "method": "Plane-wave PAW DFT in VASP 6.6.1, with the potentials In_d, Ga_d_GW, Zn, O and H, at 450 eV, in a periodic amorphous cell of about 72 metal atoms, made self-consistent at the one k-point (¼, ¼, ¼). Each run begins with a rough one in PBEsol, which in a charged cell gives a BRMIX warning, as it starts from neutral atoms. Every run is a single point at a structure that r²SCAN relaxed in our DFT code, in a cell that a learned potential had quenched. A defect's structure is a minimum from a search about one site. It needn't be the lowest there, nor its charge the stable one. The cell has one defect for about 100 O, and a uniform background cancels any charge. Its O are matched to the perfect film's by the least movement, which also names any vacant site, and a distance from the defect is from the nearest of that site and its H. r²SCAN and LAK are meta-GGAs, and HSE06 is a screened hybrid. A shift is a core electron's binding energy, as XPS sees it, less its element's mean in the perfect cell. An initial-state shift has no hole, and is that of the depth of r²SCAN's 1s level, for the metals too. A shift with the hole comes from the cost in total energy of taking an electron from one atom's O 1s, In 3d, Ga 2p or Zn 2p shell and out of the cell, while the valence electrons relax, without spin, and the atoms and the other core electrons are held. That cost less the 1s level's depth is set against its mean over eight O, or two atoms of that metal, drawn at random from the perfect cell, and the difference is added to the initial-state shift. A defect's cell is aligned with the perfect one on the levels of the half of the atoms that lie furthest from the defect. The atoms described are any hydroxyl's O, the nearest metal to any H on metal and, where electrons are trapped, the nearby metal or pair of metals whose spheres gain most s electrons in r²SCAN. Beside an H, those must also match the metals that hold the electrons in our DFT code. If that leaves no O or no metal, the most changed one is added, which is that within 4 Å whose 1s level the defect moves most, up or down. In, Ga and Zn count as bonded to O within 2.65, 2.35 and 2.5 Å, and to H within 2.45, 2.2 and 2.25, and H to O within 1.3.", "film's_making": "The film is modelled by 8 cubic, periodic and stoichiometric cells of 180 atoms, with no surface and no hydrogen of their own. A learned potential cooled each from a melt, at 10 K/ps from 1,900 to 700 K, at no pressure. r²SCAN relaxed the cells to zero pressure, though a cube keeps a shear stress of about 1 GPa, and aged them: it put a vacancy (neutral, and +2) or a proton at each O, or a hydride beside each metal atom, relaxed, undid that and relaxed again, and kept any form that was over 0.04 eV lower with no O–O or metal–metal bond. A wider search can still find lower ones. A sputtered or ALD film isn't made so, and its structure may differ.", "known_errors": "An initial-state shift can have the wrong sign beside a defect: in our first 450 or so defects, r²SCAN's hole added 0.4 to 1.0 eV at a hydroxyl, and took 0.3 to 1.0 eV from a metal with trapped electrons, 0.2 ± 0.1 from a hydride's metal and 0.1 ± 0.2 from an O beside a vacancy. Beside a charged defect that was alone, with no free carriers, the shifts would be roughly 0.2 eV higher for each positive charge and lower for each negative one, which can be 100% of them, and that isn't added. The few drawn atoms leave the zero of the shifts with a hole unsure by about 0.04 eV, or 8% of a shift of 0.5 eV. In five defects' cells, a cutoff of 600 eV or four k-points moved r²SCAN's shifts by at most 0.01 eV, or 2% of their mean size. Between gases, such shifts were within about 5% of those of PySCF with all electrons, though each metal had only two or three gases. No larger cell was tried, and no second code has repeated a film.", "lab_check": "Against hydroxyls' measured O 1s shifts in eight crystalline hydroxides and oxyhydroxides, r²SCAN's were 14% (0.16 eV) off on average, mostly too small, which passes our bar of 25%. LAK's and HSE06's were 12% off. In amorphous InGaZnO₄, ZnGa₂O₄ and ZnAl₂O₄, seven separations of O 1s from a metal's line, less the same in that metal's own oxide, were 92% (0.23 eV) off in r²SCAN, which misses that bar, though the sources themselves scatter by 0.1 to 0.3 eV. The shifts of metal–metal bonds in GaSe and InSe had the right sign and were 33% too small, but are too few for a test. No shift at a vacancy or a hydride was checked.", "series": "XPS shifts: added H atoms in amorphous In–Ga oxide (In:Ga = 2:1)", "cell": {"name": "cell 7, site 164", "atoms_with_no_defect": "In48 Ga24 O108", "side_Å": 13.21, "film's_density_g/cm³": 6.44}, "charge": "−1", "hydrogen_is": "H on metal", "atoms_within_4_Å_of_the_defect_or_described_below,_by_their_numbers_in_this_cell,_xyz_in_Å": "H 180: 0.00 0.00 0.00; Ga 60: -0.97 0.37 -1.19; In 37: -0.34 -0.62 1.95; O 93: 1.46 0.54 1.98; O 128: 1.05 -2.01 1.10; In 24: 1.48 2.05 0.60; O 134: 0.08 0.44 -2.68; O 74: -1.88 1.87 -0.66; O 166: -2.21 -0.92 -1.58; O 157: -1.40 1.13 2.24; O 114: 2.78 0.74 -0.60; O 96: -1.56 -2.33 1.05; In 28: 2.83 -1.02 1.01; O 100: 0.82 2.96 -1.10; In 23: 1.80 1.64 -2.45; Ga 51: -2.54 2.06 1.12; In 29: 0.03 -3.59 0.20; O 85: 0.10 -2.62 -2.79; O 124: -3.77 0.67 0.81; In 18: -3.22 -2.22 -0.34; O 137: 0.78 3.22 2.23", "about_this_form": ["This form came from a search for H on metal, which usually isn't the lowest at this charge: in r²SCAN a hydroxyl beside a metal–metal bond is often lower."], "atoms": [{"line": "O 1s of atom 128", "is": "the most changed O within 4 Å", "neighbours_(and_how_many_O_each_metal_has)": "In at 2.05 Å (7 O), In at 2.09 Å (5 O), Ga at 2.11 Å (5 O), In at 2.14 Å (5 O)", "from_the_defect_Å": 2.52, "in_the_perfect_film": "Ga at 1.92 Å (4 O), In at 2.12 Å (5 O), In at 2.21 Å (7 O), In at 2.30 Å (6 O)", "moved_from_there_Å": 1.21, "initial-state_shift_in_r²SCAN_eV": -0.16, "of_which_the_change_from_the_perfect_film_eV": -0.77, "shift_with_the_hole_eV": {"r²SCAN": -0.11, "LAK": -0.15, "HSE06": -0.1}}, {"line": "Ga 2p of atom 60", "is": "the nearest metal to an H on metal", "neighbours": "O at 1.83, 1.83 and 1.84 Å; H at 1.57 Å; nearest metal In at 3.21 Å", "from_the_defect_Å": 1.58, "in_the_perfect_film": "O at 1.80, 1.84, 1.85 and 1.92 Å; nearest metal In at 3.09 Å", "moved_from_there_Å": 1.0, "initial-state_shift_in_r²SCAN_eV": -0.28, "of_which_the_change_from_the_perfect_film_eV": -0.2, "shift_with_the_hole_eV": {"r²SCAN": -0.42, "LAK": -0.45, "HSE06": -0.44}}], "other_atoms_within_4_Å": {"columns": "the atom (and its neighbours), its distance from the defect in Å, its initial-state shift in r²SCAN, and the change in that from the perfect film, in eV", "rows": ["In 37 (5 O and 1 H, was 6 O) 2.07 0.24 -0.26", "O 93 (In4) 2.52 -0.33 -0.12", "In 24 (5 O, was 6 O) 2.60 0.09 0.16", "O 134 (In2Ga) 2.72 -0.37 -0.16", "O 74 (InGa2, was In2Ga2) 2.74 -0.49 -0.55", "O 166 (In2Ga) 2.87 -0.05 -0.11", "O 157 (In2Ga) 2.87 -0.40 -0.04", "O 114 (In4Ga) 2.94 -0.34 0.09", "O 96 (In4) 2.99 0.13 -0.06", "In 28 (7 O) 3.17 -0.30 -0.33", "O 100 (In3) 3.27 -0.07 0.03", "In 23 (6 O) 3.45 -0.12 0.00", "Ga 51 (5 O, was 4 O) 3.45 -0.37 -0.19", "In 29 (5 O) 3.60 0.09 -0.07", "O 85 (In3) 3.83 0.04 -0.14", "O 124 (InGa2) 3.91 -0.51 -0.41", "In 18 (5 O, was 6 O) 3.92 0.33 -0.05", "O 137 (In4) 3.99 -0.09 -0.18"]}, "initial-state_shifts_in_r²SCAN_of_the_cell's_108_O": {"mean_change_from_the_perfect_film_of_the_12_within_4_Å_eV": -0.2, "greatest_eV": {"here": 0.85, "at_the_same_sites_in_the_perfect_film": 0.89}, "number_over_+0.8_eV": {"here": 3, "at_the_same_sites_in_the_perfect_film": 3}}, "rough_addition_to_the_shifts_beside_the_defect_if_it_were_alone,_with_no_background_or_free_carriers,_as_a_point_charge_in_the_film's_calculated_static_permittivity_eV": -0.17, "mean_seconds_for_one_hole_on_16_vCPUs,_with_the_last_two_starting_from_r²SCAN's_orbitals": {"the start in PBEsol": 318, "r²SCAN": 554, "LAK": 1050, "HSE06": 3302}, "run_times": ["r²SCAN ground state, with core levels and field gradients, in VASP, 2 runs (180 to 181 atoms): 743 to 745 s each on 16 vCPUs (AMD EPYC, Intel Xeon).", "single points with a core hole in r²SCAN, then LAK, then HSE06, in VASP, 2 runs (181 atoms): 4,778 to 5,672 s each on 16 vCPUs (AMD EPYC).", "LAK ground state, with core levels and field gradients, in VASP (181 atoms): 1,192 s on 16 vCPUs (AMD EPYC).", "HSE06 ground state, with core levels and field gradients, in VASP (181 atoms): 3,695 s on 16 vCPUs (AMD EPYC)."]}